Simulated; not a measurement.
{"formula": "Cs4AuI2Cl", "space_group": "P2/m", "property": "relaxed structure and formation energy", "method": {"name": "r²SCAN+rVV10", "program": "our DFT code"}, "notes": ["A learned potential took the relaxation's first steps, and DFT finished it. No distortion of lower symmetry was looked for, except any that an order of spins or orbitals brings, so the crystal may be unstable against one.", "The values with spin–orbit coupling rest on a further run, with no atom moved. All the others leave it out. In our tests on six compounds, our DFT code and VASP differed by 0.01 eV per atom on average in the coupling's effect on the formation energy.", "The hull is built from a list of measured and predicted phases of these elements, in the same method. Most of those were relaxed by a learned potential and then loosely by DFT, which in a few left the potential's cell as it was.", "In our tests the cohesive energies of 22 transition metals missed by 0.4 eV per atom on average, and a compound carries its elements' errors in proportion.", "A label such as Cs1 counts that element's sites, in the structure's order.", "The formation energy is relative to bcc Cs, fcc Au, solid I₂ and Cl₂ molecules.", "Our list of phases has no other structure of this formula, so none was compared.", "In our tests on compounds of Rh, Ir, Pd, Pt or Au with oxygen or a halogen, the gap in r²SCAN+rVV10 was typically 30 to 50% narrower than HSE06's, which may itself be too wide.", "With spin–orbit coupling a gap in r²SCAN+rVV10 is usually too narrow, so it needn't be nearer the real one than the gap without."], "values": {"formation_energy_eV_per_atom": -1.5, "energy_above_hull_meV_per_atom": 66, "cohesive_energy_eV_per_atom": 2.89, "band_gap_eV": 3.62, "gap_is_direct": false, "least_direct_gap_eV": 3.66, "density_g_per_cm3": 4.27, "volume_Å3_per_atom": 49.48, "magnetic_order": "none", "formation_energy_with_spin_orbit_eV_per_atom": -1.478, "band_gap_with_spin_orbit_eV": 3.51, "least_direct_gap_with_spin_orbit_eV": 3.51, "dimensions_of_bonding": 3, "is_polar": false, "nearest_neighbours_Å": {"Cs–Cl": 3.52, "Cs–Au": 3.58, "Cs–I": 3.77}, "neighbours": {"Cs1": "2 Cl at 3.53 Å, 1 Au at 3.58 Å and 3 I (1 at 3.77 and 2 at 3.83 Å)", "Cs2": "1 Cl at 3.52 Å, 2 Au at 3.58 Å and 3 I (2 at 3.77 and 1 at 3.83 Å) [CsClI₃, with angles of 86, 87, 91 and 176°]", "Au": "6 Cs at 3.58 Å [octahedron, angles 85 to 95°]", "I1": "6 Cs at 3.83 Å", "I2": "6 Cs at 3.77 Å", "Cl": "6 Cs (2 at 3.52 and 4 at 3.53 Å)"}, "lowest_mixture_of_other_formulas": [{"formula": "CsI", "space_group": "Pm-3m", "share_of_atoms": 0.5, "formation_energy_eV_per_atom": -1.802, "structure_is_from": "the Materials Project"}, {"formula": "CsCl", "space_group": "Pm-3m", "share_of_atoms": 0.25, "formation_energy_eV_per_atom": -2.341, "structure_is_from": "the Materials Project"}, {"formula": "CsAu", "space_group": "Cmcm", "share_of_atoms": 0.25, "formation_energy_eV_per_atom": -0.321, "structure_is_from": "Alexandria"}], "energy_above_that_mixture_meV_per_atom": 66}, "structure": {"cell": {"a": 9.005, "b": 5.19, "c": 8.982, "beta": 109.43}, "sites": [["Cs", "2m", 0.2638, 0, 0.777], ["Cs", "2n", 0.2475, 0.5, 0.2263], ["Au", "1a", 0, 0, 0], ["I", "1f", 0, 0.5, 0.5], ["I", "1g", 0.5, 0, 0.5], ["Cl", "1e", 0.5, 0.5, 0]], "relaxed_in": "r²SCAN+rVV10", "before_relaxation": {"source": "a calculated one from the Alexandria database", "space_group": "P2/m", "cell": {"a": 9.24, "b": 5.321, "c": 9.27, "beta": 109.25}, "sites": [["Cs", "2m", 0.2627, 0, 0.7717], ["Cs", "2n", 0.2507, 0.5, 0.2311], ["Au", "1a", 0, 0, 0], ["I", "1f", 0, 0.5, 0.5], ["I", "1g", 0.5, 0, 0.5], ["Cl", "1e", 0.5, 0.5, 0]]}}, "notes_on_the_results": {"notes": ["The CsAu in the mixture lies 4 meV per atom below a measured form, which is in space group Pm-3m (COD 1517937).", "No moments survive from a start with parallel spins.", "The band gap is indirect, from the zone-boundary point k = (0.5, 0.5, 0) to the zone-boundary point k = (0, 0, 0.5). The least direct gap lies at the zone-boundary point k = (0, 0, 0.5). Here k is in the reciprocal axes of the conventional cell."], "on_the_method": {"known_error": "On compounds with a large volume per atom in our tests, it missed measured formation enthalpies by 0.06 eV per atom and volumes by 1.7% on average. Its competing phases and elements may have used any of our builds. Put on one zero, their energies agreed within 0.13 meV per atom in nine of ten, but about one magnetic run in fifty ended in another state."}}, "run_times": {"relaxation_and_ground_state": ["The learned potential PET-MAD, first guess at the structure, which DFT may not use (8 atoms): 12 s on 4 vCPUs (AMD EPYC).", "Our DFT code, r²SCAN+rVV10 single point, 2 runs (8 atoms): 13 s (16 k-points) and 25 s (32 k-points, spin-polarised) on 4 vCPUs (Intel Xeon).", "Our DFT code, r²SCAN+rVV10 relaxation, 2 runs (8 atoms): 9 s (32 k-points, 5 steps) and 9 s (96 k-points, 2 steps) on 16 vCPUs (Intel Xeon).", "Our DFT code, r²SCAN+rVV10 single point with band energies (8 atoms, 32 k-points, bands at 48 k-points): 9 s on 16 vCPUs (Intel Xeon).", "Our DFT code, r²SCAN+rVV10 single point with band energies (8 atoms, 32 k-points, bands at 15 k-points): 23 s on 4 vCPUs (Intel Xeon).", "Our DFT code, r²SCAN+rVV10+SOC single point with band energies, 2 runs (8 atoms, 16 k-points): 11 s (with a search for the band edges over many further k-points) and 13 s (bands at 10 k-points) on 16 vCPUs (Intel Xeon).", "Together these used 18 vCPU-minutes."]}}